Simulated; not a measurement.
{"formula": "Zr3Au5", "space_group": "P4/mmm", "property": "relaxed structure and formation energy", "method": {"name": "r²SCAN", "program": "our DFT code", "known_error": "On alloys and other crystals with few anions or none in our tests, it missed measured formation enthalpies by 0.05 eV per atom and volumes by 1.5% on average. Its competing phases and elements may have used any of our builds. Put on one zero, their energies agreed within 0.13 meV per atom in nine of ten, but about one magnetic run in fifty ended in another state."}, "notes": ["A learned potential took the relaxation's first steps, and DFT finished it. No distortion of lower symmetry was looked for, except any that an order of spins or orbitals brings, so the crystal may be unstable against one.", "The values with spin–orbit coupling rest on a further run, with no atom moved and the spins started along c. All the others leave it out. In our tests on six compounds, our DFT code and VASP differed by 0.01 eV per atom on average in the coupling's effect on the formation energy.", "The hull is built from a list of measured and predicted phases of these elements, in the same method. Most of those were relaxed by a learned potential and then loosely by DFT, which in a few left the potential's cell as it was.", "In our tests the cohesive energies of 22 transition metals missed by 0.4 eV per atom on average, and a compound carries its elements' errors in proportion.", "The states at the Fermi level are averaged over about 0.1 eV.", "A label such as Zr1 counts that element's sites, in the structure's order.", "The formation energy is relative to ω-Zr (lower in r²SCAN than its usual form) and fcc Au.", "Our list of phases has no other structure of this formula, so none was compared."], "caution": "Some of these results are doubtful; see the notes after them.", "structure": {"cell": {"a": 3.555, "c": 12.084}, "sites": [["Zr", "1a", 0, 0, 0], ["Zr", "2h", 0.5, 0.5, 0.3648], ["Au", "1b", 0, 0, 0.5], ["Au", "2g", 0, 0, 0.2446], ["Au", "2h", 0.5, 0.5, 0.1223]], "relaxed_in": "r²SCAN", "before_relaxation": {"source": "a calculated one from the Alexandria database", "space_group": "P4/mmm", "cell": {"a": 3.579, "c": 12.189}, "sites": [["Zr", "1a", 0, 0, 0], ["Zr", "2h", 0.5, 0.5, 0.3652], ["Au", "1b", 0, 0, 0.5], ["Au", "2g", 0, 0, 0.2446], ["Au", "2h", 0.5, 0.5, 0.1218]]}}, "values": {"formation_energy_eV_per_atom": -0.608, "energy_above_hull_meV_per_atom": 37, "cohesive_energy_eV_per_atom": 4.88, "band_gap_eV": 0.0, "states_at_fermi_level_per_eV_per_atom": 0.47, "unenhanced_sommerfeld_coefficient_mJ_per_K2_per_mol_of_atoms": 1.11, "density_g_per_cm3": 13.68, "volume_Å3_per_atom": 19.09, "magnetic_order": "ferrimagnetic", "kind_of_order_is_decided_in_this_method": false, "net_moment_μB_per_formula_unit": 0.34, "formation_energy_with_spin_orbit_eV_per_atom": -0.64, "band_gap_with_spin_orbit_eV": 0.0, "states_at_fermi_level_with_spin_orbit_per_eV_per_atom": 0.47, "dimensions_of_bonding": 3, "is_polar": false, "nearest_neighbours_Å": {"Zr–Au": 2.9}, "neighbours": {"Zr1": "10 Au (8 at 2.92 and 2 at 2.96 Å) and 4 Zr at 3.56 Å", "Zr2": "9 Au (4 at 2.90, 1 at 2.93 and 4 at 3.00 Å) and 5 Zr (1 at 3.27 and 4 at 3.56 Å)", "Au1": "8 Zr at 3.00 Å and 6 Au (2 at 3.09 and 4 at 3.56 Å)", "Au2": "5 Zr (4 at 2.90 and 1 at 2.96 Å) and 5 Au (4 at 2.92 and 1 at 3.09 Å)", "Au3": "5 Zr (4 at 2.92 and 1 at 2.93 Å) and 5 Au (4 at 2.92 and 1 at 2.95 Å)"}, "lowest_mixture_of_other_formulas": [{"formula": "Zr7Au10", "space_group": "Cmce", "share_of_atoms": 0.531, "formation_energy_eV_per_atom": -0.652, "structure_is_by_analogy": true}, {"formula": "ZrAu2", "space_group": "I4/mmm", "share_of_atoms": 0.469, "formation_energy_eV_per_atom": -0.637, "structure_is_from": "the Materials Project"}], "energy_above_that_mixture_meV_per_atom": 37}, "notes_on_the_results": {"notes": ["The relaxed crystal is itself among the listed phases, one from Alexandria.", "The magnetic order is undecided, since the lowest states are too close to rank with confidence. DFT often gives a metal weak moments that the real one lacks, so this one's may not be real."]}, "run_times": {"relaxation_and_ground_state": ["The learned potential PET-MAD, first guess at the structure, which DFT may not use (8 atoms): 9 s on 4 vCPUs (Intel Xeon).", "Our DFT code, r²SCAN single point, 11 runs: from 6 s (8 atoms, 64 k-points, spin-polarised) to 1.8 min (16 atoms, 144 k-points, spin-polarised, light settings) on 4 vCPUs (AMD EPYC), summing to 6.8 min.", "Our DFT code, r²SCAN single point, 4 runs (16 atoms, spin-polarised): from 34 s to 54 s (both of those: 144 k-points, light settings) on 16 vCPUs (AMD EPYC), summing to 3.1 min.", "Our DFT code, r²SCAN relaxation (8 atoms, 256 k-points, spin-polarised, 5 steps): 18 s on 16 vCPUs (AMD EPYC).", "Our DFT code, r²SCAN single point with band energies (8 atoms, 576 k-points, bands at 156 k-points, spin-polarised): 20 s on 16 vCPUs (AMD EPYC).", "Our DFT code, r²SCAN single point with density of states (8 atoms, 128 k-points, 1,024-point k-mesh for the density of states, spin-polarised): 11 s on 16 vCPUs (AMD EPYC).", "Our DFT code, r²SCAN+SOC single point with density of states (8 atoms, 128 k-points, 1,024-point k-mesh for the density of states): 28 s on 16 vCPUs (AMD EPYC).", "Together these used 97 vCPU-minutes."]}}